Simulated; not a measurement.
{"reaction": "B(NMe2)(OiPr)2 → B(NMe2)(OiPr) + OiPr", "what": "Loss of OiPr from (dimethylamino)diisopropoxyborane as a radical, in the gas", "ligands": {"NMe2": "dimethylamido", "OiPr": "isopropoxo"}, "about": "Each species is calculated as one uncharged molecule in vacuum, in its lowest form found, whatever its form in a real solid, liquid or vapour. Molecules are chosen to fill series, and some have never been made.", "series": ["Loss of OiPr from M(NMe2)(OiPr)2 as a radical, in the gas", "Loss of X from B(NMe2)X2 as a radical, in the gas", "Loss of OiPr from B(OiPr)2Z as a radical, in the gas", "Loss of OiPr from B(OiPr)ₙ(NMe2)₃₋ₙ as a radical, in the gas"], "method": {"program": "The DFT code, in Gaussian basis sets, with all electrons and scalar relativity (X2C).", "structures": "Shapes, conformers and spins were searched with the learned potential OrbMol-v2. The lowest few of each spin were then relaxed in PBE0-D3(BJ), which also gave the harmonic vibrations. That used x2c-TZVPPall on C and H, and the energies' basis on other atoms.", "energies": "Single points on those structures, each with a search for lower electronic states, in x2c-TZVPPall (quadruple zeta from K on) with added diffuse functions, and with no counterpoise correction. Open shells are unrestricted, and so is a singlet where that lowers it. Each species has the spin that is lowest in ωB97M-V, which is the main method. ωB97M(2) is a double hybrid.", "CCSD(T)": "On restricted Hartree–Fock orbitals, in x2c-TZVPPall, plus MP2's change on going to x2c-QZVPPall with added diffuse functions. Hf to Hg instead have cc-pwCVTZ-PP and cc-pwCVQZ-PP, with core potentials. The valence is correlated, with any shells just under it, and the rest is frozen. It isn't extrapolated to a complete basis.", "thermal_terms": "An ideal gas at 1 bar, of rigid rotors with PBE0-D3(BJ)'s unscaled harmonic vibrations. The entropy of modes under about 100 cm⁻¹ is damped by Grimme's formula. Only one conformer counts, so entropies and free energies of floppy molecules are rough. All the methods share these terms, and the spin–orbit shift.", "charges_and_bond_orders": "Intrinsic charges and spin populations come from the DFT code's own form of intrinsic atomic orbitals, and bond orders are Wiberg–Mayer indices in similar orbitals.", "spin_orbit_coupling": "Only degenerate radicals' first-order lowering is counted, from their PBE0 orbitals, or for a free atom from the DFT code's built-in PBE atom."}, "check_against_measurements": "This reaction counts as unchecked, as the check had too few cases like it. On 36 measured main-group bond enthalpies (nearly all to H, halogens or alkyls, and none of them to Ga or In), ωB97M-V is off by a mean of 10 kJ/mol (3.1%), and passes the marks that were set beforehand.", "check_of_the_search": "Of 139 random reactions that were searched again, with 2.5 times the effort and other random starts, 0 of 263 species and 2 of 32 saddles came out over 4 kJ/mol lower. The largest fall in a barrier was 41 kJ/mol (13%). The reaction enthalpies moved by a mean of 0.1 kJ/mol (0.04%). That leaves out 1 whose repeat hadn't ended.", "products_less_reactants": {"enthalpy_at_298_K_kJ_per_mol": {"ωB97M-V": 542.1, "PBE0-D3(BJ)": 511.0, "r²SCAN-D4": 499.6, "ωB97M(2)": 538.5, "CCSD(T)": 540.3}, "agreement": "The 5 values agree on its sign. They span 42 kJ/mol, or 8% of ωB97M-V's.", "its_parts_kJ_per_mol": {"ωB97M-V electronic energy": 557.3, "spin–orbit shift": 0.0, "PBE0-D3(BJ) zero-point energy": -17.4, "heating to 298 K": 2.2}, "PBE0-D3(BJ)_entropy_at_298_K_J_per_mol_K": 213, "ωB97M-V_Gibbs_energy_at_1_bar_kJ_per_mol": {"298 K": 479, "500 K": 433, "700 K": 388}, "D3(BJ)_dispersion's_part_of_PBE0's_value_kJ_per_mol": 16.2}, "the_broken_bond_in_PBE0-D3(BJ)": {"ligand": "OiPr", "distances_Å": {"B–O": 1.38}, "bond_order": 1.03, "relaxed_force_constant_N_per_m": 535, "ligand's_intrinsic_charge_e": -0.24, "ligand's_Bader_charge_e": -0.81, "electronic_energy_to_part_the_unrelaxed_fragments_kJ_per_mol": 544, "their_relaxation_afterwards_kJ_per_mol": {"the rest": -12, "the ligand": -6}}, "ceilings_on_the_rate": {"method": "A rough ceiling, as no path was searched: the equilibrium constant, times the rate at which the two products would rejoin if every collision of hard spheres 5 Å across did so, and at most kT/h. A barrier to rejoining, a change of spin or the need to line up makes the real rate lower, perhaps by powers of ten. It's the forward rate alone, in the high-pressure limit, so a small molecule at a reactor's pressure can be far slower, and a surface far faster. The rates aren't checked against measurements, and an error of 10 kJ/mol changes one 8-fold at 300 °C. The methods share their entropies, whose error can be tenfold too, and isn't in the spread.", "200 °C": {"log10_of_the_rate_per_s": {"ωB97M-V": -38.7, "PBE0-D3(BJ)": -35.3, "r²SCAN-D4": -34.0, "ωB97M(2)": -38.3, "CCSD(T)": -38.5}, "spread_across_methods_in_powers_of_ten": 4.7, "in_ωB97M-V": {"set_by": "the products' parting", "ΔH_kJ_per_mol": 541, "log10_of_the_prefactor_of_exp(−ΔH/RT)_per_s": 21.1}}, "300 °C": {"log10_of_the_rate_per_s": {"ωB97M-V": -28.2, "PBE0-D3(BJ)": -25.4, "r²SCAN-D4": -24.4, "ωB97M(2)": -27.9, "CCSD(T)": -28.1}, "spread_across_methods_in_powers_of_ten": 3.9, "in_ωB97M-V": {"set_by": "the products' parting", "ΔH_kJ_per_mol": 541, "log10_of_the_prefactor_of_exp(−ΔH/RT)_per_s": 21.1}}, "400 °C": {"log10_of_the_rate_per_s": {"ωB97M-V": -20.9, "PBE0-D3(BJ)": -18.4, "r²SCAN-D4": -17.6, "ωB97M(2)": -20.6, "CCSD(T)": -20.7}, "spread_across_methods_in_powers_of_ten": 3.3, "in_ωB97M-V": {"set_by": "the products' parting", "ΔH_kJ_per_mol": 540, "log10_of_the_prefactor_of_exp(−ΔH/RT)_per_s": 21.0}}}, "species": [{"species": "B(NMe2)(OiPr)2", "name": "(dimethylamino)diisopropoxyborane", "formula": "C8H20BNO2", "spin": "singlet", "starts_relaxed": {"by the learned potential": 40, "by DFT, until clearly higher": 2}, "in_PBE0-D3(BJ)": {"bonds_to_the_centre": [{"ligand": "NMe2", "count": 1, "distances_Å": {"B–N": 1.41}, "bond_order": 1.19, "relaxed_force_constant_N_per_m": 602, "ligand's_intrinsic_charge_e": -0.08}, {"ligand": "OiPr", "count": 2, "distances_Å": {"B–O": 1.38}, "bond_order": 1.03, "relaxed_force_constant_N_per_m": 535, "ligand's_intrinsic_charge_e": -0.24}], "angles_degrees": {"N–B–O": [118], "O–B–O": [123]}, "centre's_charge_e": {"intrinsic": 0.56, "Bader": 2.33}, "dipole_moment_D": 0.91, "highest_filled_level_eV": -6.35, "orbital_gap_eV": 6.13, "zero_point_energy_kJ_per_mol": 750.7, "entropy_at_298_K_J_per_mol_K": 513, "strongest_harmonic_infrared_bands_[cm⁻¹,km/mol]": [[1234, 455], [1347, 400], [1399, 212], [1568, 312], [3003, 196]], "atoms_Å": "B 0.000 0.000 0.000; C 0.398 2.464 0.193; N -0.260 1.251 0.598; C -1.207 1.426 1.667; H 1.099 2.257 -0.612; H 0.945 2.915 1.031; H -0.327 3.207 -0.162; H -1.994 2.136 1.383; H -1.669 0.473 1.915; H -0.719 1.820 2.566; C 3.110 -0.561 -0.909; C 1.749 -1.052 -1.365; C 1.729 -1.398 -2.837; O 0.790 -0.034 -1.131; H 3.092 -0.309 0.153; H 3.872 -1.327 -1.067; H 3.395 0.332 -1.470; H 1.491 -1.942 -0.780; H 2.459 -2.178 -3.061; H 0.742 -1.751 -3.140; H 1.971 -0.515 -3.432; C -0.663 -3.502 0.507; C -1.048 -2.214 -0.187; C -2.550 -2.067 -0.330; O -0.549 -1.127 0.576; H -1.089 -3.526 1.512; H -1.032 -4.366 -0.048; H 0.422 -3.586 0.598; H -0.603 -2.195 -1.188; H -3.024 -2.074 0.653; H -2.798 -1.126 -0.825; H -2.965 -2.886 -0.921"}}, {"species": "B(NMe2)(OiPr)", "name": "(dimethylamido)(isopropoxo)boron", "formula": "C5H13BNO", "spin": "doublet", "⟨S²⟩_in_ωB97M-V": 0.752, "starts_relaxed": {"by the learned potential": 32, "by DFT, until clearly higher": 2}, "in_PBE0-D3(BJ)": {"bonds_to_the_centre": [{"ligand": "NMe2", "count": 1, "distances_Å": {"B–N": 1.392}, "bond_order": 1.29, "relaxed_force_constant_N_per_m": 637, "ligand's_intrinsic_charge_e": -0.05}, {"ligand": "OiPr", "count": 1, "distances_Å": {"B–O": 1.351}, "bond_order": 1.18, "relaxed_force_constant_N_per_m": 616, "ligand's_intrinsic_charge_e": -0.19}], "angles_degrees": {"N–B–O": [124]}, "centre's_charge_e": {"intrinsic": 0.24, "Bader": 1.58}, "centre's_intrinsic_spin_population": 0.92, "dipole_moment_D": 0.38, "highest_filled_level_eV": -5.25, "orbital_gap_eV": 4.33, "zero_point_energy_kJ_per_mol": 485.3, "entropy_at_298_K_J_per_mol_K": 426, "strongest_harmonic_infrared_bands_[cm⁻¹,km/mol]": [[1308, 307], [1485, 134], [1575, 334], [3010, 162], [3051, 94]], "atoms_Å": "B 0.000 0.000 0.000; C 2.209 0.819 0.792; N 0.772 0.897 0.733; C 0.197 1.979 1.502; H 2.555 0.672 1.822; H 2.556 -0.018 0.188; H 2.671 1.738 0.412; H -0.887 1.966 1.402; H 0.570 2.948 1.153; H 0.453 1.884 2.563; C -3.341 -1.252 -0.080; C -2.107 -0.857 -0.860; C -2.437 -0.190 -2.177; O -1.350 0.045 -0.055; H -3.065 -1.721 0.865; H -3.946 -1.955 -0.654; H -3.948 -0.371 0.137; H -1.494 -1.745 -1.049; H -1.523 0.080 -2.709; H -3.019 0.718 -2.006; H -3.020 -0.860 -2.812"}}, {"species": "OiPr", "name": "isopropoxyl radical", "formula": "C3H7O", "smiles": "CC(C)[O]", "spin": "doublet", "⟨S²⟩_in_ωB97M-V": 0.754}], "run_times": ["search over shapes, conformers and spins, with the learned potential OrbMol-v2, 3 runs (11 to 32 atoms): 14 to 227 s each on 4 vCPUs (AMD EPYC).", "PBE0-D3(BJ) relaxations and vibrations, in the DFT code (32 atoms): 193 s on 16 vCPUs (AMD EPYC).", "single points in four functionals, with PBE0's charges and bond orders, in the DFT code (32 atoms): 168 s on 16 vCPUs (AMD EPYC).", "PBE0-D3(BJ) relaxations and vibrations, in the DFT code (21 atoms): 170 s on 8 vCPUs (AMD EPYC).", "single points in four functionals, with PBE0's charges and bond orders, in the DFT code (21 atoms): 78 s on 8 vCPUs (AMD EPYC).", "PBE0-D3(BJ) relaxations and vibrations, in the DFT code (11 atoms): 35 s on 4 vCPUs (AMD EPYC).", "single points in four functionals, with PBE0's charges and bond orders, in the DFT code (11 atoms): 49 s on 4 vCPUs (AMD EPYC).", "CCSD(T) in a triple-zeta basis, and MP2 in a quadruple-zeta one, in the DFT code (32 atoms): 58 s on one H200.", "CCSD(T) in a triple-zeta basis, and MP2 in a quadruple-zeta one, in the DFT code, in which at least one calculation stopped for want of memory (21 atoms): 175 s on 16 vCPUs (AMD EPYC).", "CCSD(T) in a triple-zeta basis, and MP2 in a quadruple-zeta one, in the DFT code (21 atoms): 1,234 s on 32 vCPUs (AMD EPYC).", "CCSD(T) in a triple-zeta basis, and MP2 in a quadruple-zeta one, in the DFT code (11 atoms): 95 s on 8 vCPUs (AMD EPYC).", "PBE0-D3(BJ) single points of the two unrelaxed fragments, in the DFT code (21 atoms): 11 s on 8 vCPUs (AMD EPYC)."]}